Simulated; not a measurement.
{"formula": "HgCdTe2", "space_group": "P-4m2", "property": "phonon-limited carrier mobility", "of": {"carriers": "holes"}, "method": {"name": "An attempt at the Boltzmann equation with all phonons and electron–phonon matrix elements in PBEsol at the structure given", "program": "ABINIT 10.8.3"}, "notes": ["The remaining notes are on the crystal's structure and ground state.", "The ground state's two gaps alone don't show whether spin–orbit coupling has inverted the bands.", "With spin–orbit coupling a gap in r²SCAN+rVV10 is usually too narrow, unless the bands are inverted, so it needn't be nearer the real one than the gap without."], "caution": "Some of these results are doubtful; see the notes after them.", "structure": {"cell": {"a": 4.615, "c": 6.511}, "sites": [["Hg", "1a", 0, 0, 0], ["Cd", "1c", 0.5, 0.5, 0.5], ["Te", "2g", 0, 0.5, 0.2511]], "relaxed_in": "r²SCAN+rVV10", "starting_structure": "an ordered model of a disordered alloy, made by putting other elements into a structure from the Materials Project or the Crystallography Open Database and relaxing it with the learned potential PET-OMat"}, "values": {"drift_mobility_300K_cm2_per_V_s": null}, "ground_state": {"method": "r²SCAN+rVV10", "program": "our DFT code", "energy_above_hull_meV_per_atom": 5, "magnetic_order": "none"}, "notes_on_the_results": {"notes": ["No value is given, since we calculate the scattering in PBEsol, in which this crystal's valence and conduction bands overlap or lie under 0.1 eV apart, or else meet once spin–orbit coupling is added.", "The remaining notes are on the crystal's structure and ground state.", "In r²SCAN+rVV10, a gap as narrow as this crystal's is often half the real one, or less."], "on_the_method": {"known_error": "It leaves out defects, dopants, polarons and two-phonon scattering, and our tests, in which ten mobilities came out 0.7 to 3.2 times those measured, had no run that failed a check, as this one did."}}, "run_times": {"this_property": ["ABINIT, PBEsol search for band valleys with its ground state (4 atoms): 71 s on 32 vCPUs (AMD EPYC)."]}}